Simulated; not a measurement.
{"series": "Guests making the same hops into vacancies of amorphous Mo₂C, in which only the guest changes", "guest": "Ti", "host": "amorphous Mo₂C", "what": "One Ti atom on a site of Mo, hopping into a vacancy of that site's element beside it. A real glass needn't diffuse by vacancies, which can close up, above all when it's warm.", "method": "Plane-wave PAW DFT in our DFT code, in neutral cells at the host's own lattice, with a Gaussian smearing of 0.1 eV and no vibrational terms. r²SCAN relaxed the atoms to about 0.025 eV/Å, and ran climbing-image elastic bands to 0.06, at the one k-point (¼, ¼, ¼) and without the program's default test that a top has only one unstable direction. Its energies are single points with a search for lower electronic states, on a shifted 2×2×2 mesh, with a smooth cutoff centred on 510 eV, and are extrapolated to no smearing. PBEsol and RPBE have the same structures, scaled to the host's volume in that functional, with no relaxation or search of their own, so a very low barrier can come out negative. They start from r²SCAN's state, or for a foreign guest from V to Ni afresh, with a moment on it.", "search": "The learned potential PET-MAD-S 1.6 tried 24 random vacancies, each with up to three of its nearest like atoms. 24 stayed open at both ends of a hop with a barrier, and each took its easiest such hop. r²SCAN ran 12 of them for the host's own atom, and these are among those that it confirmed. So they aren't a fair sample of all its sites, and probably favour that atom over a guest. A guest starts from that atom's band. The potential also relaxed three bowed paths for it, and r²SCAN ran the lowest that went another way, if that was about as low. Other neighbours' hops, and the vacancy's way back round the guest, weren't tried.", "definitions": "The substitution energy is that of exchanging a host atom for the guest, with both elements as reservoirs. It and the binding count from any lower state to which the host relaxed once its atom was put back (host_settled_by_eV). A vacancy's formation energy is against its own element too. The binding is positive where the guest makes the vacancy cheaper to form. The barrier is the path's top over its start. The activation over the host's own atom is the guest's barrier, less that atom's on the same hop and less the binding. An element's reference is its crystal, relaxed in each functional: hexagonal close-packed Ti; body-centred cubic Mo. A rate is (kT/h) exp(−barrier/kT), with that prefactor assumed, for a guest that is already at the start. It ignores the hop back, and so is no rate of diffusion. Neighbours lie within 0.45 Å of the sum of the two covalent radii. Charges and volumes are Bader's, and are null where the program warned of unstable basins at or beside the guest, and for Be, whose charges proved erratic. Moments are Hirshfeld's, and in a host that is otherwise no magnet a small one on the cell alone may be an artefact. atoms_near lists those within 3.6 Å of the guest, by their x, y and z from it in Å. band is at the one k-point, and gives each image's distance of the guest from its start in Å, and its energy in eV. Of the other bands, an unfinished one was usually stopped as too high, so its top is no saddle, and one to no well ends under 0.05 eV below its top. band's_warnings are the program's own codes. estimated_change_at_a_relaxed_volume_eV comes from the pressures and the bulk modulus, and isn't included in any value.", "lab_check": "This sort of host hasn't been checked. In metallic glasses, changes between guests in the main method's mean activation over the host's own atom missed those in measured activation energies of diffusion by 105% of their size.", "known_errors": "Sites differ, and one guest's barriers in one host scatter by a median 60% of their mean. A missed path leaves a barrier too high. Twice as many bowed paths from another seed moved 48 barriers by a mean of 0.000 eV (0.0% of their mean size). Going from the one k-point to the mesh moved 1309 barriers of voids and vacancies by a mean of 0.05 eV (5% of their mean size), and a 3×3×3 mesh then moved 16 voids' barriers by a mean of 0.02 eV (1% of their mean size). VASP's r²SCAN, on the same structures, differed from 23 barriers by a mean of 0.005 eV (0.5% of their mean size). The test of a top's order left 13 voids' barriers unchanged, 12 of them in metallic glasses. Three more, in trial cells of nitrides, gave no comparison, as the repeat found a lower start. No larger cell was tried.", "the_host": {"cells": "3 periodic cells with no surface, chosen from four or five for a low energy and no strong Bragg peak, though so small a cell can be partly ordered or demixed. Learned potentials quenched them from the melt (NEP89, under 1 GPa, at about 40 and 200 K/ps). The learned PET-MAD-S 1.6 annealed each briefly and kept whichever of 470 or more local disturbances, swaps of unlike atoms among them, lowered it, and r²SCAN relaxed it to about zero stress. Such a glass can still settle further, and a deposited film can be more porous, less pure or crystalline.", "atoms_in_a_cell": {"C": 36, "Mo": 72}, "in_r²SCAN_without_spin": {"density_g_cm3": 9.02, "one_cell's_rough_bulk_modulus_GPa": 280, "states_at_the_Fermi_level_per_eV_and_atom": 0.53, "mean_Bader_charges_e": {"C": -1.48, "Mo": 0.74}}}, "over_the_hops": {"on_Mo_sites": {"substitution_energy_eV": {"count": 4, "mean": {"r²SCAN": -1.16, "PBEsol": -1.04, "RPBE": -0.99}, "r²SCAN's_range": [-1.31, -0.82], "r²SCAN's_standard_error": 0.12, "methods'_agreement_beyond_0.05_eV": {"on_each_member's_sign": {"agree": 4, "disagree": 0}, "on_each_pair's_order": {"agree": 3, "disagree": 0, "too_close_to_tell": 3}}}, "binding_to_the_vacancy_eV": {"count": 3, "mean": {"r²SCAN": 0.08, "PBEsol": 0.07, "RPBE": 0.09}, "r²SCAN's_range": [0.0, 0.13], "r²SCAN's_standard_error": 0.04, "methods'_agreement_beyond_0.05_eV": {"on_each_member's_sign": {"agree": 2, "disagree": 0, "too_close_to_tell": 1}, "on_each_pair's_order": {"agree": 2, "disagree": 0, "too_close_to_tell": 1}}}, "barrier_eV": {"count": 3, "mean": {"r²SCAN": 0.7, "PBEsol": 0.59, "RPBE": 0.62}, "r²SCAN's_range": [0.35, 0.88], "r²SCAN's_standard_error": 0.18, "methods'_agreement_beyond_0.05_eV": {"on_each_member's_sign": {"agree": 3, "disagree": 0}, "on_each_pair's_order": {"agree": 2, "disagree": 0, "too_close_to_tell": 1}}}, "activation_over_the_host's_own_atom_eV": {"count": 3, "mean": {"r²SCAN": -0.44, "PBEsol": -0.47, "RPBE": -0.45}, "r²SCAN's_range": [-0.81, 0.11], "r²SCAN's_standard_error": 0.28, "methods'_agreement_beyond_0.05_eV": {"on_each_member's_sign": {"agree": 2, "disagree": 0, "too_close_to_tell": 1}, "on_each_pair's_order": {"agree": 3, "disagree": 0}}}}}, "hops": [{"hop": 1, "cell": 1, "between_sites_of": "Mo", "no_barrier": "From both sites the guest relaxed to within 1 Å of one place, so it makes no hop between them.", "no_binding": "The guest's places with and without the vacancy are 1.4 Å apart, so the difference between two sites might count as binding.", "doubts": ["At the start, the guest lies over 1 Å from its place in the hop of the host's own atom."], "substitution_energy_eV": {"r²SCAN": -0.82, "PBEsol": -0.73, "RPBE": -0.69}, "barrier_of_the_host's_own_atom_eV": {"r²SCAN": 0.32, "PBEsol": 0.25, "RPBE": 0.34}, "vacancy's_formation_energy_with_no_guest_eV": {"r²SCAN": 1.56, "PBEsol": 1.97, "RPBE": 1.5}, "in_r²SCAN": {"with_no_vacancy": {"distance_from_the_site_Å": 0.1, "neighbours": {"C": {"count": 2, "shortest_Å": 2.26, "mean_Å": 2.27}, "Mo": {"count": 10, "shortest_Å": 2.59, "mean_Å": 2.86}}, "charge_e": 1.23, "volume_Å³": 9.9, "moment_μB": 0.0}, "at_the_start": {"neighbours": {"C": {"count": 3, "shortest_Å": 2.11, "mean_Å": 2.28}, "Mo": {"count": 10, "shortest_Å": 2.67, "mean_Å": 3.15}}, "charge_e": 1.44, "volume_Å³": 10.9, "moment_μB": 0.0, "atoms_near": "C 1.65 0.10 1.31; C -0.67 1.87 -1.11; C -1.32 -1.99 -0.60; Mo 0.83 0.90 -2.38; Mo -1.67 -1.51 1.50; Mo -0.71 -1.36 -2.54; Mo 2.72 1.27 -0.33; Mo 1.28 -1.99 2.10; Mo -2.18 1.01 -2.12; Mo 0.55 3.19 -0.16; C -2.15 1.90 1.55; Mo 0.11 -3.38 -0.08; C -0.48 -1.27 3.25; Mo 1.99 2.20 1.94; Mo 0.83 0.41 3.44"}}}, {"hop": 2, "cell": 1, "between_sites_of": "Mo", "barrier_eV": {"r²SCAN": 0.88, "PBEsol": 0.84, "RPBE": 0.87}, "end_over_start_eV": {"r²SCAN": -0.32, "PBEsol": -0.39, "RPBE": -0.28}, "substitution_energy_eV": {"r²SCAN": -1.31, "PBEsol": -1.16, "RPBE": -1.12}, "binding_to_the_vacancy_eV": {"r²SCAN": 0.13, "PBEsol": 0.1, "RPBE": 0.12}, "activation_over_the_host's_own_atom_eV": {"r²SCAN": -0.81, "PBEsol": -0.82, "RPBE": -0.82}, "barrier_of_the_host's_own_atom_eV": {"r²SCAN": 1.57, "PBEsol": 1.57, "RPBE": 1.57}, "vacancy's_formation_energy_with_no_guest_eV": {"r²SCAN": 2.3, "PBEsol": 2.8, "RPBE": 2.22}, "log10_of_the_hop's_rate_per_s": {"100 °C": {"r²SCAN": 0.9, "PBEsol": 1.5, "RPBE": 1.1, "spread": 0.6}, "400 °C": {"r²SCAN": 6.5, "PBEsol": 6.9, "RPBE": 6.6, "spread": 0.4}}, "in_r²SCAN": {"with_no_vacancy": {"distance_from_the_site_Å": 0.0, "neighbours": {"C": {"count": 4, "shortest_Å": 2.13, "mean_Å": 2.21}, "Mo": {"count": 12, "shortest_Å": 2.73, "mean_Å": 2.99}}, "charge_e": 1.45, "volume_Å³": 8.9, "moment_μB": 0.0}, "at_the_start": {"neighbours": {"C": {"count": 4, "shortest_Å": 2.18, "mean_Å": 2.26}, "Mo": {"count": 11, "shortest_Å": 2.73, "mean_Å": 3.03}}, "charge_e": 1.49, "volume_Å³": 9.8, "moment_μB": 0.0, "atoms_near": "C 1.79 -0.37 1.18; C -0.99 -0.11 1.94; C -1.54 1.45 -0.55; C -0.39 -0.90 -2.30; Mo -0.73 -2.48 -0.87; Mo -1.18 2.12 1.37; Mo -2.21 -0.08 -1.83; Mo -2.82 -0.09 0.79; Mo 2.90 0.42 -0.41; Mo 1.88 -2.33 0.03; Mo 1.44 2.64 0.49; Mo 0.74 -1.61 2.57; Mo 0.70 1.08 2.88; Mo 1.68 -1.30 -2.49; C 0.11 -3.14 1.09; Mo -1.77 -2.31 1.83; C 2.43 2.27 -1.26"}, "at_the_top": {"neighbours": {"C": {"count": 4, "shortest_Å": 2.06, "mean_Å": 2.39}, "Mo": {"count": 9, "shortest_Å": 2.8, "mean_Å": 3.11}}, "charge_e": 1.54, "volume_Å³": 10.7, "moment_μB": 0.0, "atoms_near": "C -1.81 0.92 0.33; C -0.70 -1.58 -1.34; C 2.02 1.52 -0.25; C 1.48 -0.97 2.15; Mo 2.72 -0.26 0.60; Mo -2.59 -0.79 -0.84; Mo 1.26 2.05 1.57; Mo 1.48 -1.93 -1.53; Mo -1.31 1.34 2.34; Mo -1.01 -3.02 0.22; C -0.64 1.24 -3.05; C -1.22 -0.81 3.04; Mo -0.84 -0.81 -3.24; Mo 1.60 -2.87 1.05; Mo -2.94 -0.71 1.79; Mo -1.20 3.38 0.14; Mo -2.37 1.76 -2.04"}, "moving_most_across_the_top": "the guest", "at_the_end": {"neighbours": {"C": {"count": 4, "shortest_Å": 2.12, "mean_Å": 2.18}, "Mo": {"count": 12, "shortest_Å": 2.93, "mean_Å": 3.09}}, "charge_e": 1.58, "volume_Å³": 9.5, "moment_μB": 0.0}, "jump_Å": 2.6, "neighbours_left_behind": 8, "other_atoms_that_moved_over_1_Å": [], "band": [[0.0, 0.0], [0.3, 0.17], [0.7, 0.63], [1.2, 0.91], [1.8, 0.46], [2.2, -0.12], [2.5, -0.26], [2.6, -0.32]], "moved_with_spin": false, "rise_in_the_cell's_pressure_from_start_to_top_GPa": -0.57, "estimated_change_at_a_relaxed_volume_eV": {"barrier": -0.01}}}, {"hop": 3, "cell": 2, "between_sites_of": "Mo", "barrier_eV": {"r²SCAN": 0.35, "PBEsol": 0.21, "RPBE": 0.29}, "end_over_start_eV": {"r²SCAN": -1.52, "PBEsol": -1.62, "RPBE": -1.47}, "substitution_energy_eV": {"r²SCAN": -1.22, "PBEsol": -1.12, "RPBE": -1.06}, "binding_to_the_vacancy_eV": {"r²SCAN": 0.11, "PBEsol": 0.11, "RPBE": 0.1}, "activation_over_the_host's_own_atom_eV": {"r²SCAN": -0.61, "PBEsol": -0.58, "RPBE": -0.59}, "barrier_of_the_host's_own_atom_eV": {"r²SCAN": 0.85, "PBEsol": 0.68, "RPBE": 0.78}, "vacancy's_formation_energy_with_no_guest_eV": {"r²SCAN": 2.46, "PBEsol": 2.88, "RPBE": 2.36}, "log10_of_the_hop's_rate_per_s": {"100 °C": {"r²SCAN": 8.2, "PBEsol": 10.1, "RPBE": 9.0, "spread": 1.9}, "400 °C": {"r²SCAN": 10.5, "PBEsol": 11.6, "RPBE": 11.0, "spread": 1.1}}, "in_r²SCAN": {"with_no_vacancy": {"distance_from_the_site_Å": 0.2, "neighbours": {"C": {"count": 2, "shortest_Å": 2.14, "mean_Å": 2.24}, "Mo": {"count": 10, "shortest_Å": 2.57, "mean_Å": 2.86}}, "charge_e": 1.3, "volume_Å³": 9.8, "moment_μB": 0.0}, "at_the_start": {"neighbours": {"C": {"count": 3, "shortest_Å": 2.17, "mean_Å": 2.41}, "Mo": {"count": 9, "shortest_Å": 2.55, "mean_Å": 2.88}}, "charge_e": 1.31, "volume_Å³": 10.9, "moment_μB": 0.0, "atoms_near": "C 2.15 0.18 0.21; C -0.45 -0.03 2.31; Mo -2.43 -0.22 0.74; C 0.13 0.82 -2.58; Mo -0.09 2.43 -1.28; Mo 1.58 -0.71 2.19; Mo 1.97 -2.01 -0.12; Mo 1.99 -0.22 -2.10; Mo 1.62 2.00 1.44; Mo -1.96 0.33 -2.24; Mo -1.08 -2.11 1.92; Mo -0.98 2.09 2.09; C -3.00 -1.03 -1.04; C 0.13 3.32 0.73"}, "at_the_top": {"neighbours": {"C": {"count": 2, "shortest_Å": 2.33, "mean_Å": 2.48}, "Mo": {"count": 9, "shortest_Å": 2.57, "mean_Å": 2.99}}, "charge_e": 1.29, "volume_Å³": 11.7, "moment_μB": 0.0, "atoms_near": "C 2.07 0.86 0.62; Mo 2.12 -1.38 0.43; C 0.14 1.53 -2.15; Mo 2.04 0.55 -1.69; Mo -2.36 0.54 1.23; Mo -1.97 1.11 -1.78; C -0.50 0.64 2.82; C -2.88 -0.30 -0.56; Mo -1.09 -1.43 2.43; Mo 1.51 0.01 2.63; Mo -0.01 3.06 -0.79; Mo -0.04 -3.36 0.41; C -1.62 -0.65 -2.91; C -0.49 -3.00 -1.62; Mo 1.32 -2.29 -2.23"}, "moving_most_across_the_top": "the guest", "at_the_end": {"neighbours": {"C": {"count": 3, "shortest_Å": 2.1, "mean_Å": 2.15}, "Mo": {"count": 12, "shortest_Å": 2.79, "mean_Å": 3.09}}, "charge_e": 1.48, "volume_Å³": 10.5, "moment_μB": 0.0}, "jump_Å": 2.62, "neighbours_left_behind": 7, "other_atoms_that_moved_over_1_Å": [], "band": [[0.0, 0.0], [0.0, 0.05], [0.4, 0.18], [0.9, 0.32], [1.4, 0.25], [1.8, -0.25], [2.4, -1.14], [2.5, -1.35], [2.6, -1.46]], "moved_with_spin": false, "rise_in_the_cell's_pressure_from_start_to_top_GPa": -0.67, "estimated_change_at_a_relaxed_volume_eV": {"barrier": -0.02}}}, {"hop": 4, "cell": 3, "between_sites_of": "Mo", "barrier_eV": {"r²SCAN": 0.87, "PBEsol": 0.71, "RPBE": 0.69}, "end_over_start_eV": {"r²SCAN": 0.12, "PBEsol": -0.06, "RPBE": 0.05}, "substitution_energy_eV": {"r²SCAN": -1.3, "PBEsol": -1.16, "RPBE": -1.1}, "binding_to_the_vacancy_eV": {"r²SCAN": 0.0, "PBEsol": 0.01, "RPBE": 0.03}, "activation_over_the_host's_own_atom_eV": {"r²SCAN": 0.11, "PBEsol": -0.01, "RPBE": 0.05}, "barrier_of_the_host's_own_atom_eV": {"r²SCAN": 0.75, "PBEsol": 0.71, "RPBE": 0.61}, "vacancy's_formation_energy_with_no_guest_eV": {"r²SCAN": 1.33, "PBEsol": 1.71, "RPBE": 1.27}, "log10_of_the_hop's_rate_per_s": {"100 °C": {"r²SCAN": 1.2, "PBEsol": 3.2, "RPBE": 3.5, "spread": 2.3}, "400 °C": {"r²SCAN": 6.7, "PBEsol": 7.8, "RPBE": 8.0, "spread": 1.3}}, "in_r²SCAN": {"with_no_vacancy": {"distance_from_the_site_Å": 0.0, "neighbours": {"C": {"count": 3, "shortest_Å": 2.19, "mean_Å": 2.31}, "Mo": {"count": 11, "shortest_Å": 2.55, "mean_Å": 2.9}}, "charge_e": 1.3, "volume_Å³": 9.4, "moment_μB": 0.0}, "at_the_start": {"neighbours": {"C": {"count": 3, "shortest_Å": 2.16, "mean_Å": 2.3}, "Mo": {"count": 10, "shortest_Å": 2.55, "mean_Å": 2.95}}, "charge_e": 1.34, "volume_Å³": 10.0, "moment_μB": 0.0, "atoms_near": "C 0.97 1.92 0.03; C -1.06 0.28 2.01; C 1.77 -1.10 -1.32; Mo 1.23 -2.18 0.53; Mo -0.74 2.11 -1.44; Mo -2.65 0.19 0.58; Mo 2.67 0.44 -0.38; Mo -1.64 -0.32 -2.46; Mo -1.13 -1.75 2.16; Mo -1.81 -2.46 -0.63; Mo 1.30 0.27 -2.94; Mo 0.45 -2.35 -2.19; Mo -1.05 2.35 2.04"}, "at_the_top": {"neighbours": {"C": {"count": 2, "shortest_Å": 2.0, "mean_Å": 2.05}, "Mo": {"count": 10, "shortest_Å": 2.6, "mean_Å": 3.02}}, "charge_e": 1.35, "volume_Å³": 10.8, "moment_μB": 0.0, "atoms_near": "C -1.70 0.10 1.04; C 0.56 1.72 -1.08; Mo 0.53 -2.39 -0.87; Mo 2.11 0.10 -1.54; Mo -1.62 -2.00 1.06; Mo -1.59 2.21 1.03; Mo -3.03 0.01 -0.56; Mo 1.98 2.33 0.35; Mo -0.74 0.32 3.03; Mo -1.07 1.78 -2.51; Mo 0.85 -2.00 2.53; C 1.45 -1.47 -2.63; Mo 3.00 -1.41 0.57; C 0.06 -3.24 1.03; C 3.42 0.66 0.17"}, "moving_most_across_the_top": "the guest", "at_the_end": {"neighbours": {"C": {"count": 4, "shortest_Å": 2.26, "mean_Å": 2.41}, "Mo": {"count": 10, "shortest_Å": 2.65, "mean_Å": 2.93}}, "charge_e": 1.33, "volume_Å³": 10.0, "moment_μB": 0.0}, "jump_Å": 2.4, "neighbours_left_behind": 7, "other_atoms_that_moved_over_1_Å": [], "band": [[0.0, 0.0], [0.3, 0.3], [0.7, 0.69], [1.2, 0.86], [1.7, 0.61], [2.1, 0.26], [2.4, 0.07]], "moved_with_spin": false, "rise_in_the_cell's_pressure_from_start_to_top_GPa": 0.44, "estimated_change_at_a_relaxed_volume_eV": {"barrier": 0.01}}}], "run_times": ["r²SCAN relaxations and elastic bands in our DFT code, for a hop into a vacancy, 4 runs (107 atoms): 26 to 34 s each on one H200.", "searches for lower electronic states, and single points in r²SCAN, PBEsol and RPBE, in our DFT code, 5 runs (107 to 108 atoms): 27 to 96 s each on one H200.", "a search for paths on the learned potential PET-MAD-S 1.6, 4 runs (107 atoms): 70 to 1,136 s each on 4 vCPUs (AMD EPYC).", "r²SCAN relaxations and elastic bands in our DFT code, for a hop into a vacancy, 4 runs (107 atoms): 16 to 28 s each on one H100.", "searches for lower electronic states, and single points in r²SCAN, PBEsol and RPBE, in our DFT code, 10 runs (107 to 108 atoms): 29 to 87 s each on one H100.", "r²SCAN relaxations in our DFT code, of a guest on the host's site, 4 runs (108 atoms): 108 to 483 s each on 8 vCPUs (AMD EPYC, Intel Xeon).", "r²SCAN relaxation of an element's crystal in our DFT code, 2 runs (1 to 2 atoms): 9 to 12 s each on 8 vCPUs (AMD EPYC).", "PBEsol relaxation of an element's crystal in our DFT code, 2 runs (1 to 2 atoms): 7 to 8 s each on 8 vCPUs (AMD EPYC).", "RPBE relaxation of an element's crystal in our DFT code, 2 runs (1 to 2 atoms): 6 to 8 s each on 8 vCPUs (AMD EPYC)."]}